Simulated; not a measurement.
{"formula": "BaCa3Ni2", "space_group": "C2/m", "property": "plasma frequency and Fermi velocity", "method": {"name": "r²SCAN+rVV10", "program": "The DFT code and BoltzTraP2 26.3.1", "known_error": "In our tests on 28 metals, its plasma frequencies missed the measured ones by 13% in the median and were mostly too high, most of all in the magnets Fe and FeSn, at 1.7 and 2.6 times the measured."}, "notes": ["BoltzTraP2 interpolated the bands from 1130 irreducible k-points. The sums over the Fermi surface are at 300 K, without spin–orbit coupling. The plasma frequency is Drude's, unscreened. All electrons are taken to have one mean free path λ, which isn't calculated. Correlations that make electrons heavier are left out.", "These are the figures of the magnetic order that is given, and can change much with that order."], "caution": "The crystal's structure or ground state is in some doubt; see the notes after the results.", "values": {"plasma_frequency_eV": 2.04, "rms_fermi_velocity_1e5_m_per_s": 2.75, "resistivity_times_mean_free_path_1e-16_ohm_m2": 35.6, "lowest_plasma_frequency_eV": 1.95, "highest_plasma_frequency_eV": 2.2, "resistivity_times_mean_free_path_along_best_axis_1e-16_ohm_m2": 32.1, "resistivity_times_mean_free_path_along_worst_axis_1e-16_ohm_m2": 39.5, "spin_polarisation_of_current_percent": 2}, "structure": {"cell": {"a": 17.771, "b": 4.051, "c": 12.675, "beta": 123.86}, "sites": [["Ba", "4i", 0.1567, 0, 0.246], ["Ca", "4i", 0.157, 0, 0.7587], ["Ca", "4i", 0.4068, 0, 0.5453], ["Ca", "4i", 0.4073, 0, 0.0631], ["Ni", "4i", 0.2389, 0, 0.0316], ["Ni", "4i", 0.2374, 0, 0.5346]], "relaxed_in": "r²SCAN+rVV10", "starting_structure": "a calculated one from the Alexandria database"}, "ground_state": {"method": "r²SCAN+rVV10", "program": "dft", "energy_above_hull_meV_per_atom": 59, "magnetic_order": "ferromagnetic", "kind_of_order_is_decided_in_this_method": false}, "notes_on_the_results": {"notes": ["The plasma frequency is 2.20 eV at 11° from c, 1.97 at 11° from the normal to the bc plane and 1.95 along b, with a root mean square of 2.04.", "The resistivity times λ is 32.1 × 10⁻¹⁶ Ω m² at 3° from c, 36.2 along b and 39.5 at 3° from the normal to the bc plane, with a harmonic mean of 35.6.", "The mean plasma frequency is 1.46 eV for the majority spin and 1.43 eV for the minority spin, which add in squares. In these sums the two spins have 0.34 and 0.32 states per eV and atom, with root-mean-square velocities of 2.74 and 2.76 × 10⁵ m/s. With one relaxation time, the current's spin polarisation is 2%, in favour of the majority spin.", "The remaining notes are on the crystal's structure and ground state.", "The magnetic order is undecided, since the lowest states are too close to rank with confidence. DFT often gives a metal weak moments that the real one lacks, so this one's may not be real."]}, "run_times": {"this_property": ["r²SCAN+rVV10 single point with band energies, 8 runs (12 atoms, 288 k-points, spin-polarised): from 1.7 min (bands at 64 k-points) to 2.6 min (bands at 565 k-points) on 16 vCPUs (AMD EPYC), summing to 19 min.", "BoltzTraP2, band interpolation and Boltzmann transport, 4 runs (12 atoms): from 4 s (17 bands, 64 irreducible k-points) to 12 s (18 bands, 1,130 irreducible k-points) on 4 vCPUs (AMD EPYC), summing to 26 s.", "Together these used 5.0 vCPU-hours."]}}